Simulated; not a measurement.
{"formula": "Nb3Br8", "space_group": "R-3m", "property": "the optical frequencies, with the atoms that move in each", "method": {"name": "lattice dynamics at Γ, starting from the crystal as relaxed in optB88-vdW", "program": "VASP 6.6.1", "run_in": "optB88-vdW", "as_run": ["VASP calculated the vibrations at Γ from displacements in optB88-vdW, for the relaxed crystal."], "in_general": "The harmonic frequencies at the zone centre of the primitive cell are calculated in the ground state's own method and magnetic order, for a metal or an insulator. They leave out the longitudinal shift, anharmonicity and the rest of the zone, so they can't show that a crystal is stable. Against 15 or more crystals' measurements, r²SCAN's and HSE06's highest frequency was typically 2 or 3% off, more if soft. Our DFT code gives the force constants, or VASP the forces on displaced atoms, from which our own scripts take them. The scripts impose the crystal's symmetry and the acoustic sum rule, and find the modes."}, "notes": ["VASP calculated the vibrations at Γ from displacements in optB88-vdW, for the relaxed crystal."], "values": {"lowest_optical_vibration_at_Γ_in_cm⁻¹": 20, "highest_vibration_at_Γ_without_the_longitudinal_shift_in_cm⁻¹": 297}, "structure": {"cell": {"a": 7.123, "c": 39.032}, "sites": [["Nb", "18h", 0.1346, 0.8654, 0.4158], ["Br", "6c", 0, 0, 0.2144], ["Br", "6c", 0, 0, 0.3646], ["Br", "18h", 0.1636, 0.8364, 0.9547], ["Br", "18h", 0.1666, 0.8334, 0.5391]], "relaxed_in": "optB88-vdW", "starting_structure": "a measured one from the Crystallography Open Database"}, "notes_on_the_results": {"notes": ["Optical vibrations at Γ in cm⁻¹, each with the element that has the largest share of its kinetic energy: 20 (×2, 67% Br), 46 (68% Br), 70 (×2, 98% Br), 70 (×2, 99% Br), 83 (×2, 91% Br), 86 (72% Br), 90 (×2, 89% Br), 90 (72% Br), 113 (×2, 86% Br), 117 (×2, 88% Br), 117 (97% Br), 118 (98% Br), 122 (99% Br), 126 (99% Br), 127 (×2, 89% Br), 128 (×2, 90% Br), 134 (100% Br), 136 (100% Br), 136 (94% Br), 139 (92% Br), 141 (×2, 93% Br), 142 (×2, 91% Br), 153 (×2, 88% Br), 154 (×2, 85% Br), 164 (97% Br), 165 (96% Br), 174 (×2, 95% Br), 174 (×2, 96% Br), 185 (84% Br), 193 (×2, 63% Nb), 193 (×2, 61% Nb), 193 (87% Br), 207 (71% Nb), 208 (72% Nb), 239 (×2, 78% Nb), 240 (×2, 77% Nb), 265 (79% Nb), 266 (81% Nb), 270 (×2, 67% Nb), 272 (×2, 67% Nb), 290 (60% Nb), 297 (59% Nb). In a polar crystal these are the transverse frequencies.", "Each element's frequency in cm⁻¹, if one of its atoms moved in every primitive cell, all in step, with the other atoms held, as a root mean square over sites and directions: Nb 212 and Br 145. The root mean square of all the frequencies at Γ, with the three acoustic ones as zero, is 166 cm⁻¹."]}, "run_times": {"this_calculation": ["VASP, optB88-vdW forces in one displaced cell for Γ phonons, 16 runs (22 atoms, 196 k-points): 21 to 47 min each on 16 vCPUs, summing to 8.5 h."]}}